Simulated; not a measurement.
{"formula": "C8H6N6NiZn", "space_group": "C2/c", "property": "effective masses", "method": {"name": "r²SCAN+rVV10 without spin–orbit coupling or phonons, as the bare bands' conductivity masses, averaged over each edge's carriers at 300 K", "program": "The DFT code and BoltzTraP2 26.3.1"}, "notes": ["A carrier's mass is the harmonic mean over directions.", "The distance to the next band is the least at one k-point, among the states within 0.1 eV of the edge.", "A density-of-states mass gives the effective density of states at 300 K, and can lie under the conductivity mass where a band isn't parabolic.", "Values are capped at 50 mₑ. A heavier mass is only rough, and the interpolation's noise can make it far too light.", "Coordinates of k are in the reciprocal axes of the conventional cell.", "The remaining notes are on the crystal's structure and ground state.", "The gap in r²SCAN+rVV10 is typically 20 to 30% too narrow, by our tests."], "caution": "Some of these results are doubtful; see the notes after them.", "values": {"electron_mass_mₑ": 2.3, "electron_masses_by_direction_mₑ": {"at 19° from [101]": 2.0, "at 17° from [10−1]": 2.2, "along b": 2.8}, "electron_density_of_states_mass_mₑ": 3.1, "effective_density_of_conduction_states_at_300_K_per_cm3": 1.3e+20, "conduction_bottom_at": "near k = (0.22, 0, 0.41)", "distance_to_the_next_conduction_band_eV": 0.0, "hole_mass_mₑ": "over 50", "hole_masses_by_direction_mₑ": {"at 17° from a": "over 50", "at 17° from the normal to the ab plane": "over 50", "along b": "over 50"}, "hole_density_of_states_mass_mₑ": 29, "effective_density_of_valence_states_at_300_K_per_cm3": 4e+21, "valence_top_at": "zone-boundary point k = (1, 0, 0)", "distance_to_the_next_valence_band_eV": 0.0}, "structure": {"cell": {"a": 12.521, "b": 7.524, "c": 12.266, "beta": 100.28}, "sites": [["Zn", "4e", 0, 0.143, 0.25], ["Ni", "4c", 0.25, 0.25, 0], ["C", "8f", 0.1248, 0.2916, 0.6108], ["C", "8f", 0.1319, 0.3609, 0.5026], ["C", "8f", 0.1544, 0.111, 0.9078], ["C", "8f", 0.159, 0.2453, 0.1006], ["N", "8f", 0.0946, 0.019, 0.8508], ["N", "8f", 0.0992, 0.2417, 0.1626], ["N", "8f", 0.138, 0.419, 0.4166], ["H", "8f", 0.0533, 0.3463, 0.6384], ["H", "8f", 0.1975, 0.3284, 0.6696], ["H", "8f", 0.1191, 0.147, 0.6073]], "relaxed_in": "r²SCAN+rVV10", "starting_structure": "a measured one from the Crystallography Open Database"}, "ground_state": {"method": "r²SCAN+rVV10", "program": "dft", "energy_above_hull_meV_per_atom": 272, "magnetic_order": "none"}, "notes_on_the_results": {"notes": ["Holes, whose edge lies at the zone-boundary point k = (1, 0, 0): 170 mₑ at 17° from a, 290 at 17° from the normal to the ab plane and 300 along b, with a harmonic mean of 240. Their density-of-states mass, with all bands and valleys, is 29.2 mₑ. At the edge's own wavevector, the next band lies 0.01 eV lower. Among the states within 0.1 eV of the edge, that vertical distance falls to zero.", "The remaining notes are on the crystal's structure and ground state.", "Its volume ends 7% smaller than in the measured structure from which it began."], "on_the_method": {"known_error": "We have no test on bands as narrow as its holes', whose masses depend strongly on the functional, and whose real carriers often hop as small polarons."}}, "run_times": {"this_property": ["r²SCAN+rVV10 single point with band energies, 7 runs (44 atoms, 18 k-points): from 11 s (bands at 1 k-point) to 54 s (bands at 320 k-points) on 16 vCPUs (AMD EPYC), summing to 4.1 min.", "BoltzTraP2, band interpolation and Boltzmann transport (44 atoms, 6 bands, 518 irreducible k-points): 13 s on 4 vCPUs (Intel Xeon).", "Together these used 66 vCPU-minutes."]}}